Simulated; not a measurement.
{"formula": "FeBO3", "space_group": "R-3c", "property": "cell", "units": {"volume": "Å³ per atom", "a": "Å", "c": "Å"}, "notes": ["The measured volume is a single paper's, mostly at room temperature, and other papers' can differ from it by 1 or 2%.", "A calculated cell leaves out zero-point and thermal expansion, unless its method names them.", "The starting structure is a measured one from the Crystallography Open Database, with 10 atoms in the primitive cell.", "The ground states with a U are in r²SCAN+U (U = 2.5 eV on Fe) and PBE+U (U = 3.5 eV on Fe).", "Each ground state has the lowest of a few collinear magnetic orders, which needn't be the real crystal's.", "A method without structure_from relaxed the crystal itself. Its time sums all of its runs on this crystal, with any search of magnetic orders. A method with structure_from starts from that ground state, whose runs its time leaves out, and so does one with relaxed_again_from, which then relaxes the crystal by its own method. Runs on elements and free atoms, which many crystals share, are mostly left out too. Machines differ, so like runs' times can differ severalfold. K-points are counted before symmetry."], "caution": "Some of these results are doubtful; see the notes after them.", "calculated": {"the local density approximation": [{"method": "LDA", "program": "our DFT code", "notes": ["The ground state's runs didn't search the filling of the open d or f shell, so a state of lower energy, perhaps with a gap, may have been missed."], "values": {"volume": 7.53, "a": 4.419, "c": 13.357}, "magnetic_order": "ferromagnetic", "vCPU_hours": 1.1, "longest_run": "Our DFT code, LDA single point (10 atoms, 11×11×11 k-mesh, spin-polarised): 40 s on 4 vCPUs (Intel Xeon)"}], "GGAs": [{"method": "AM05", "program": "VASP 6.6.1", "values": {"volume": 8.84, "a": 4.612, "c": 14.398}, "magnetic_order": "antiferromagnetic, undecided"}, {"method": "BLYP", "program": "our DFT code", "values": {"volume": 9.45, "a": 4.695, "c": 14.853}, "magnetic_order": "antiferromagnetic", "vCPU_hours": 0.24, "longest_run": "Our DFT code, BLYP single point (10 atoms, 11×11×11 k-mesh, spin-polarised): 21 s on 4 vCPUs (Intel Xeon)"}, {"method": "PBE", "program": "VASP 6.6.1", "values": {"volume": 9.17, "a": 4.658, "c": 14.649}, "magnetic_order": "antiferromagnetic"}, {"method": "PBE", "program": "our DFT code", "values": {"volume": 9.18, "a": 4.658, "c": 14.647}, "magnetic_order": "antiferromagnetic", "vCPU_hours": 0.3, "longest_run": "Our DFT code, PBE single point (10 atoms, 11×11×11 k-mesh, spin-polarised): 57 s on 4 vCPUs (Intel Xeon)"}, {"method": "PBEsol", "program": "our DFT code", "values": {"volume": 8.8, "a": 4.609, "c": 14.345}, "magnetic_order": "antiferromagnetic, undecided", "vCPU_hours": 0.48, "longest_run": "Our DFT code, PBEsol single point (10 atoms, 11×11×11 k-mesh, spin-polarised): 60 s on 4 vCPUs (Intel Xeon)"}, {"method": "PBEsol", "program": "VASP 6.6.1", "values": {"volume": 8.81, "a": 4.61, "c": 14.352}, "magnetic_order": "antiferromagnetic, undecided"}, {"method": "revPBE", "program": "our DFT code", "values": {"volume": 9.41, "a": 4.688, "c": 14.832}, "magnetic_order": "antiferromagnetic", "vCPU_hours": 0.22, "longest_run": "Our DFT code, revPBE single point (10 atoms, 11×11×11 k-mesh, spin-polarised): 24 s on 4 vCPUs (AMD EPYC)"}, {"method": "RPBE", "program": "our DFT code", "values": {"volume": 9.49, "a": 4.699, "c": 14.899}, "magnetic_order": "antiferromagnetic", "vCPU_hours": 0.22, "longest_run": "Our DFT code, RPBE single point (10 atoms, 1,024 k-points, spin-polarised): 16 s on 4 vCPUs (Intel Xeon)"}], "GGAs with dispersion forces": [{"method": "BEEF-vdW", "program": "VASP 6.6.1", "values": {"volume": 9.31, "a": 4.679, "c": 14.731}, "magnetic_order": "antiferromagnetic"}, {"method": "optB86b-vdW", "program": "VASP 6.6.1", "values": {"volume": 8.96, "a": 4.64, "c": 14.416}, "magnetic_order": "antiferromagnetic"}, {"method": "optB88-vdW", "program": "VASP 6.6.1", "values": {"volume": 9.04, "a": 4.65, "c": 14.483}, "magnetic_order": "antiferromagnetic"}, {"method": "PBE+D3", "program": "our DFT code", "caution": "Some of these results are doubtful; see the notes after them.", "values": {"volume": 9.19, "a": 4.668, "c": 14.602}, "magnetic_order": "antiferromagnetic", "vCPU_hours": 0.21, "longest_run": "Our DFT code, PBE+D3 single point (10 atoms, 11×11×11 k-mesh, spin-polarised): 21 s on 4 vCPUs (Intel Xeon)"}, {"method": "rev-vdW-DF2", "program": "VASP 6.6.1", "values": {"volume": 8.97, "a": 4.641, "c": 14.43}, "magnetic_order": "antiferromagnetic"}, {"method": "revPBE+D3", "program": "our DFT code", "caution": "Some of these results are doubtful; see the notes after them.", "values": {"volume": 9.2, "a": 4.674, "c": 14.589}, "magnetic_order": "antiferromagnetic", "vCPU_hours": 0.21, "longest_run": "Our DFT code, revPBE+D3 single point (10 atoms, 11×11×11 k-mesh, spin-polarised): 16 s on 4 vCPUs (AMD EPYC)"}, {"method": "rVV10", "program": "VASP 6.6.1", "values": {"volume": 9.2, "a": 4.671, "c": 14.607}, "magnetic_order": "antiferromagnetic, undecided"}, {"method": "vdW-DF-cx", "program": "VASP 6.6.1", "values": {"volume": 8.89, "a": 4.629, "c": 14.367}, "magnetic_order": "antiferromagnetic"}, {"method": "vdW-DF2", "program": "VASP 6.6.1", "values": {"volume": 9.58, "a": 4.723, "c": 14.872}, "magnetic_order": "antiferromagnetic"}, {"method": "vdW-DF3-opt2", "program": "VASP 6.6.1", "values": {"volume": 8.92, "a": 4.632, "c": 14.407}, "magnetic_order": "antiferromagnetic, undecided"}], "meta-GGAs": [{"method": "LAK", "program": "VASP 6.6.1", "values": {"volume": 9.17, "a": 4.653, "c": 14.668}, "magnetic_order": "antiferromagnetic"}, {"method": "revTPSS", "program": "VASP 6.6.1", "values": {"volume": 8.98, "a": 4.639, "c": 14.455}, "magnetic_order": "antiferromagnetic"}, {"method": "r²SCAN", "program": "our DFT code", "values": {"volume": 8.94, "a": 4.624, "c": 14.487}, "magnetic_order": "antiferromagnetic", "vCPU_hours": 0.26, "longest_run": "Our DFT code, r²SCAN single point (10 atoms, 448 k-points, spin-polarised): 36 s on 4 vCPUs (Intel Xeon)"}, {"method": "r²SCAN", "program": "VASP 6.6.1", "values": {"volume": 8.93, "a": 4.622, "c": 14.481}, "magnetic_order": "antiferromagnetic"}, {"method": "r²SCAN", "program": "ABINIT 10.8.3", "values": {"volume": 8.95, "a": 4.626, "c": 14.481}, "magnetic_order": "antiferromagnetic"}, {"method": "r²SCAN+D3", "program": "our DFT code", "caution": "Some of these results are doubtful; see the notes after them.", "values": {"volume": 9.14, "a": 4.66, "c": 14.585}, "magnetic_order": "antiferromagnetic", "vCPU_hours": 0.29, "longest_run": "Our DFT code, r²SCAN+D3 single point (10 atoms, 100 k-points, spin-polarised): 22 s on 4 vCPUs (Intel Xeon)"}, {"method": "r²SCAN+D4", "program": "our DFT code", "values": {"volume": 8.88, "a": 4.618, "c": 14.43}, "magnetic_order": "antiferromagnetic", "vCPU_hours": 0.31, "longest_run": "Our DFT code, r²SCAN+D4 single point (10 atoms, 162 k-points, spin-polarised, light settings): 18 s on 4 vCPUs (Intel Xeon)"}, {"method": "r²SCAN+rVV10", "program": "our DFT code", "values": {"volume": 8.87, "a": 4.617, "c": 14.412}, "magnetic_order": "antiferromagnetic", "vCPU_hours": 0.37, "longest_run": "Our DFT code, r²SCAN+rVV10 single point (10 atoms, 448 k-points, spin-polarised): 31 s on 4 vCPUs (Intel Xeon)"}], "functionals with a Hubbard U": [{"method": "PBE+U", "program": "our DFT code", "values": {"volume": 9.31, "a": 4.678, "c": 14.742}, "magnetic_order": "antiferromagnetic", "vCPU_hours": 0.22, "longest_run": "Our DFT code, PBE+U single point (10 atoms, 100 k-points, spin-polarised): 21 s on 4 vCPUs (Intel Xeon)"}, {"method": "r²SCAN+U", "program": "our DFT code", "values": {"volume": 9.01, "a": 4.633, "c": 14.535}, "magnetic_order": "antiferromagnetic", "vCPU_hours": 0.18, "longest_run": "Our DFT code, r²SCAN+U single point (20 atoms, 64 k-points, spin-polarised, light settings): 13 s on 4 vCPUs (Intel Xeon)"}], "hybrid functionals": [{"method": "B3LYP", "program": "our DFT code", "values": {"volume": 9.17, "a": 4.65, "c": 14.687}, "magnetic_order": "antiferromagnetic", "vCPU_hours": 0.97, "longest_run": "Our DFT code, r²SCAN single point (10 atoms, 448 k-points, spin-polarised): 36 s on 4 vCPUs (Intel Xeon)"}, {"method": "HSE06", "program": "our DFT code", "values": {"volume": 8.95, "a": 4.619, "c": 14.533}, "magnetic_order": "antiferromagnetic", "vCPU_hours": 0.9, "longest_run": "Our DFT code, r²SCAN single point (10 atoms, 448 k-points, spin-polarised): 36 s on 4 vCPUs (Intel Xeon)"}, {"method": "HSE06+D3", "program": "our DFT code", "caution": "Some of these results are doubtful; see the notes after them.", "values": {"volume": 8.83, "a": 4.604, "c": 14.429}, "magnetic_order": "antiferromagnetic", "vCPU_hours": 1.1, "longest_run": "Our DFT code, r²SCAN+rVV10 single point (10 atoms, 448 k-points, spin-polarised): 31 s on 4 vCPUs (Intel Xeon)"}, {"method": "HSEsol", "program": "our DFT code", "values": {"volume": 8.73, "a": 4.591, "c": 14.35}, "magnetic_order": "antiferromagnetic", "vCPU_hours": 1.6, "longest_run": "Our DFT code, HSEsol relaxation (10 atoms, 4×4×4 k-mesh, spin-polarised, 5 steps): 79 s on 16 vCPUs (AMD EPYC)"}, {"method": "PBE0", "program": "our DFT code", "values": {"volume": 8.94, "a": 4.618, "c": 14.525}, "magnetic_order": "antiferromagnetic", "vCPU_hours": 0.96, "longest_run": "Our DFT code, r²SCAN single point (10 atoms, 448 k-points, spin-polarised): 36 s on 4 vCPUs (Intel Xeon)"}, {"method": "r²SCAN0", "program": "our DFT code", "values": {"volume": 8.81, "a": 4.599, "c": 14.431}, "magnetic_order": "antiferromagnetic", "vCPU_hours": 1.1, "longest_run": "Our DFT code, r²SCAN0 relaxation (10 atoms, 4×4×4 k-mesh, spin-polarised, 6 steps): 44 s on 16 vCPUs (AMD EPYC)"}, {"method": "r²SCANh", "program": "our DFT code", "values": {"volume": 8.89, "a": 4.614, "c": 14.466}, "magnetic_order": "antiferromagnetic", "vCPU_hours": 1.1, "longest_run": "Our DFT code, r²SCANh relaxation (10 atoms, 4×4×4 k-mesh, spin-polarised, 6 steps): 38 s on 16 vCPUs (AMD EPYC)"}]}, "without_a_value": [{"methods": ["SCAN in VASP"], "why": "Our set-up doesn't run it."}, {"methods": ["r²SCAN-L in VASP"], "why": "Our set-up doesn't run it."}, {"methods": ["OFR2 in VASP"], "why": "Our set-up doesn't run it."}], "notes_on_the_results": {"notes_on_several_methods": [{"methods": ["PBE+D3", "revPBE+D3", "r²SCAN+D3", "HSE06+D3"], "note": "D3's coefficients change steeply with this crystal's size, which may have given it a false cell, energy, modulus or magnetic order."}]}}